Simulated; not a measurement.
{"material": "Im-3m Fe(110) on R-3c GaF₃(10-14)", "family": "metals on semiconductors and insulators", "design": {"substrate": "GaF3", "film": "Fe", "fit": 1}, "method": "One abrupt interface between two stoichiometric slabs in vacuum, at 0 K, with the film strained to the substrate. Indices are on the axes of each space group's standard setting. Each crystal was relaxed beforehand in r²SCAN+rVV10 in VASP. The learned potential PET-MAD ranked its faces and endings, and with D3 chose the arrangement, and but for magnetic metals and some other magnets set the film's thinning and inner displacements and each slab's far face, which DFT holds as they are. r²SCAN+rVV10 in our DFT code (PAW, 480 eV, dipole correction) relaxed up to 6 Å on each side of the interface, and the same atoms of each slab alone, for up to three pairs of endings. The values are those of the pair with the highest work of separation less the cost of its two cuts, which is the potential's less what the bare slabs gain in DFT. Band edges are those of the unstrained bulk crystals in HSE06, plus any spin–orbit shift from r²SCAN in VASP, lined up by the atoms' potentials in each slab's middle, and followed to the interface along any field there.", "check_against_measurements": {"summary": "The barriers were compared with published measurements on 249 pairs, whatever face was measured and with a pair's two barriers related by its measured gap, and were 0.45 eV off for electrons and 0.53 for holes (root mean square), with the largest misses on wide gaps. Their differences between two substrates under one metal beat predicting none, though for electrons only narrowly without the gaps of over 5 eV, but those between two metals on one substrate didn't: they were 0.44 eV off against 0.38, though 70% of those measured at 0.2 eV or more had the right sign. The works were compared with those of 62 pairs, mostly from liquid drops on ceramics or glass and then raised by 28% (the median by which the solid metals' calculated surface energies exceed their liquids' measured surface tensions), and were 0.76 J/m² too high on average, most of all on nitrides, SiC and diamond, and their differences were worse than predicting none (1.04 against 0.54 J/m²). The dipole is unchecked. Where two metals' barriers were calculated to differ by 0.65 eV or more, the measured difference was typically a third of that, so a ranking of metals is the calculation's, and may not hold in real contacts. The 25 electron barriers that were calculated at 0.6 eV or less, with 1.5 eV or more for holes, were 0.5 eV too low on average. About a fifth of the library was added after this comparison: most of its magnets, ordered alloys and semimetals, every crystal of over 24 atoms, and those with Pr, Nd or a noble gas. Eleven electron barriers with those metals, seven of them Cr's, were then 0.77 eV off, or 0.43 without Cr on BN, which was 2.2 eV too low. Three more were stopped unfinished.", "properties": {"electron barrier": {"bar": "missed, with an error in a change of substrate of 0.63 eV, against a bar of 0.40 and 1.31 for predicting no change", "least_change_taken_as_resolved": "0.65 eV"}, "hole barrier": {"bar": "missed, with an error in a change of substrate of 0.80 eV, against a bar of 0.40 and 1.71 for predicting no change", "least_change_taken_as_resolved": "0.8 eV"}}, "failed": {"a barrier's change between two metals on one substrate": "an error of 0.44 eV, against a bar of 0.40 and 0.38 for predicting no change", "work of separation": "an error in a change of 1.04 J/m², against a bar of 0.45 and 0.54 for predicting no change"}}, "known_limit": "Against measurements of liquid metals on crystals with a gap, this method's works of separation did worse than predicting no change. They are those of ideal, clean faces, and can be many times the measured ones, above all on diamond, SiC and nitrides. Our DFT code often warns that a k-mesh, which is shifted off Γ, lacks the crystal's symmetry. For 107 bulk crystals with that warning, the HSE06 gaps were within 0.1 eV of VASP's. Its effect on the slabs is untested.", "warnings": ["Nothing tests how far the two crystals would react in time, or whether this interface could be grown. Other faces, endings or oxygen contents can give very different values."], "caution": "Some of these results are doubtful; see the notes after them.", "substrate": {"formula": "GaF3", "space_group": "R-3c", "lattice_lengths_A": [4.829, 4.829, 13.186], "face": "(10-14)", "cells_in_the_ending": 1, "outer_planes_before_relaxing": "F₂, Ga₂F₂ at 0.9 Å, F₂ at 1.9 Å, F₂ at 2.6 Å", "on_the_relaxed_bare_face": "each element's outermost atom lies at a depth of 0.0 Å for F and 1.5 Å for Ga", "hse06_gap_eV": 7.76, "r2scan_rvv10_gap_without_spin_orbit_coupling_eV": 6.19, "spin_orbit_coupling_included": true, "bare_ionisation_energy_eV": 13.58, "bare_electron_affinity_eV": 5.81}, "film": {"formula": "Fe", "space_group": "Im-3m", "lattice_lengths_A": [2.855, 2.855, 2.855], "face": "(110)", "cells_in_the_ending": 1, "outer_planes_before_relaxing": "Fe, Fe at 2.0 Å", "note": "The lattice lengths are the unstrained crystal's, and the bare levels the strained film's.", "bare_work_function_eV": 5.04}, "fit": "6 cells of Fe(110) on 1 of GaF₃(10-14), with [1-1-1] along [1-210], in 34.3 Å² and 92 atoms; the film is strained by +1.5% and −2.3% in the plane and +0.4% along its normal", "values": {"electron_barrier_eV": 2.02, "hole_barrier_eV": 5.74, "work_of_separation_J_per_m2": 1.53, "shortest_distance_across_A": 2.0, "interface_dipole_eV": -2.79}, "standard_errors": {}, "definitions": {"electron_barrier_eV": "The substrate's conduction edge less the Fermi level.", "hole_barrier_eV": "The Fermi level less the substrate's valence edge.", "work_of_separation_J_per_m2": "The energy to part the interface into two relaxed slabs, with the film still strained.", "shortest_distance_across_A": "The shortest distance between an atom of the substrate and one of the film.", "interface_dipole_eV": "How far joining raises the film's levels against the substrate's, from where a common vacuum level puts them."}, "search": ["the learned potential PET-MAD, with D3's dispersion, relaxed 32 placings, and has a work of separation of 2.31 J/m² for this one", "GaF₃ ends, before relaxing and in one cell of its face, in F₂, Ga₂F₂ at 0.9 Å, F₂ at 1.9 Å, F₂ at 2.6 Å", "the potential has no spin, and was given Cr in place of Fe", "in the search, ferromagnetic Fe kept its bulk's structure throughout"], "other_endings": [], "bonding": "shortest distance across 2.00 Å (Fe–F, the film's atom first); contacts within 1.17 times their covalent radii and 0.7 Å of both atoms' shortest: Fe–F 14.6 per nm² at 2.00–2.14 Å, Fe–Ga 8.7 per nm² at 2.60–2.81 Å", "structure": {"cell_A": [[4.829, 0.0, 0.0], [0.0, 7.1, 0.0], [0.0, 0.0, 43.2]], "symbols": "F F Ga Ga F F F F F F Ga Ga F F F F F F Ga Ga F F F F F F Ga Ga F F F F F F Ga Ga F F F F F F Ga Ga F F F F F F Ga Ga F F F F Fe Fe Fe Fe Fe Fe Fe Fe Fe Fe Fe Fe Fe Fe Fe Fe Fe Fe Fe Fe Fe Fe Fe Fe Fe Fe Fe Fe Fe Fe Fe Fe Fe Fe Fe Fe", "substrate_atoms": 56, "positions_from_the_learned_potential_A": [[0.88, 5.49, 6.85], [3.91, 1.96, 6.88], [4.78, 1.6, 8.34], [0.05, 5.15, 8.33], [0.67, 3.36, 8.43], [4.18, 6.91, 8.43], [3.3, 4.6, 9.17], [1.54, 1.05, 9.17], [3.9, 1.95, 9.95], [0.94, 5.5, 9.94], [2.44, 4.88, 10.87], [2.39, 1.33, 10.87], [3.06, 6.67, 10.9], [1.77, 3.12, 10.89], [0.86, 0.76, 11.8], [3.97, 4.31, 11.79], [1.54, 5.19, 12.51], [3.29, 1.64, 12.51], [0.0, 1.06, 13.45], [0.0, 4.61, 13.45], [0.66, 2.84, 13.45], [4.17, 6.39, 13.45], [3.29, 4.03, 14.4], [1.54, 0.48, 14.4], [3.95, 1.38, 15.1], [0.88, 4.93, 15.1], [2.41, 4.35, 16.04], [2.41, 0.8, 16.04], [3.07, 6.12, 16.04], [1.76, 2.57, 16.04], [0.88, 0.22, 16.99], [3.95, 3.77, 16.99], [1.54, 4.66, 17.69], [3.29, 1.11, 17.69], [0.0, 0.53, 18.63], [-0.0, 4.08, 18.63], [0.66, 2.31, 18.63], [4.17, 5.86, 18.63], [3.35, 3.52, 19.66], [1.52, 7.02, 19.57], [3.96, 0.82, 20.29], [0.9, 4.39, 20.31], [2.43, 3.85, 21.25], [2.37, 0.27, 21.17], [3.08, 5.62, 21.27], [1.83, 2.07, 21.15], [0.88, 6.74, 22.24], [3.86, 3.38, 22.43], [1.57, 4.25, 22.93], [3.24, 0.61, 22.81], [4.75, 0.21, 23.78], [0.19, 3.52, 23.94], [0.76, 1.83, 23.31], [4.31, 5.4, 24.04], [2.72, 2.11, 24.82], [2.03, 6.61, 24.81], [0.68, 3.98, 36.35], [1.48, 2.79, 34.32], [0.68, 3.98, 32.3], [1.48, 2.79, 30.27], [0.68, 3.98, 28.24], [1.48, 2.79, 26.21], [1.48, 6.34, 36.35], [2.29, 5.16, 34.32], [1.48, 6.34, 32.3], [2.29, 5.16, 30.27], [1.48, 6.34, 28.24], [2.29, 5.16, 26.21], [2.29, 1.61, 36.35], [3.09, 0.43, 34.32], [2.29, 1.61, 32.3], [3.09, 0.43, 30.27], [2.29, 1.61, 28.24], [3.09, 0.43, 26.21], [3.09, 3.98, 36.35], [3.9, 2.79, 34.32], [3.09, 3.98, 32.3], [3.9, 2.79, 30.27], [3.09, 3.98, 28.24], [3.9, 2.79, 26.21], [3.9, 6.34, 36.35], [4.7, 5.16, 34.32], [3.9, 6.34, 32.3], [4.7, 5.16, 30.27], [3.9, 6.34, 28.24], [4.7, 5.16, 26.21], [4.7, 1.61, 36.35], [0.68, 0.43, 34.32], [4.7, 1.61, 32.3], [0.68, 0.43, 30.27], [4.7, 1.61, 28.24], [0.68, 0.43, 26.21]], "relaxed_positions_A": [[0.88, 5.49, 6.85], [3.91, 1.96, 6.88], [4.78, 1.6, 8.34], [0.05, 5.15, 8.33], [0.67, 3.36, 8.43], [4.18, 6.91, 8.43], [3.3, 4.6, 9.17], [1.54, 1.05, 9.17], [3.9, 1.95, 9.95], [0.94, 5.5, 9.94], [2.44, 4.88, 10.87], [2.39, 1.33, 10.87], [3.06, 6.67, 10.9], [1.77, 3.12, 10.89], [0.86, 0.76, 11.8], [3.97, 4.31, 11.79], [1.54, 5.19, 12.51], [3.29, 1.64, 12.51], [0.0, 1.06, 13.45], [0.0, 4.61, 13.45], [0.66, 2.84, 13.45], [4.17, 6.39, 13.45], [3.29, 4.03, 14.4], [1.54, 0.48, 14.4], [3.95, 1.38, 15.1], [0.88, 4.93, 15.1], [2.41, 4.35, 16.04], [2.41, 0.8, 16.04], [3.07, 6.12, 16.04], [1.76, 2.57, 16.04], [0.88, 0.22, 16.99], [3.95, 3.77, 16.99], [1.54, 4.66, 17.69], [3.29, 1.11, 17.69], [0.0, 0.53, 18.63], [0.0, 4.08, 18.63], [0.66, 2.31, 18.63], [4.17, 5.86, 18.63], [3.33, 3.51, 19.61], [1.52, 7.04, 19.56], [3.94, 0.84, 20.26], [0.9, 4.39, 20.27], [2.44, 3.84, 21.24], [2.38, 0.28, 21.19], [3.06, 5.62, 21.21], [1.79, 2.07, 21.16], [0.88, 6.77, 22.2], [3.9, 3.3, 22.31], [1.58, 4.21, 22.9], [3.26, 0.64, 22.79], [4.75, 0.12, 23.79], [0.11, 3.59, 23.9], [0.71, 1.81, 23.49], [4.16, 5.4, 23.78], [2.82, 2.11, 24.85], [1.92, 6.54, 24.79], [0.8, 4.07, 36.33], [1.61, 2.89, 34.3], [0.8, 4.07, 32.27], [1.62, 2.89, 30.26], [0.83, 4.09, 28.24], [1.62, 2.94, 26.21], [1.61, 6.44, 36.33], [2.41, 5.25, 34.3], [1.61, 6.44, 32.27], [2.42, 5.26, 30.25], [1.63, 6.45, 28.23], [2.49, 5.26, 26.23], [2.41, 1.7, 36.33], [3.22, 0.52, 34.3], [2.41, 1.7, 32.27], [3.23, 0.52, 30.25], [2.44, 1.72, 28.23], [3.31, 0.57, 26.17], [3.22, 4.07, 36.33], [4.02, 2.89, 34.3], [3.22, 4.07, 32.27], [4.03, 2.89, 30.25], [3.24, 4.08, 28.25], [4.11, 2.95, 26.27], [4.02, 6.44, 36.33], [4.83, 5.25, 34.3], [4.02, 6.44, 32.27], [4.83, 5.26, 30.25], [4.05, 6.44, 28.21], [4.86, 5.24, 26.17], [4.83, 1.7, 36.33], [0.8, 0.52, 34.3], [4.83, 1.7, 32.27], [0.81, 0.52, 30.25], [4.85, 1.72, 28.25], [0.8, 0.55, 26.24]], "largest_force_eV_per_A": 0.07}, "notes_on_the_results": {"warnings": ["The crystals have begun to react or mix, and the values include that. These atoms have lost at least half of their shortest bonds to their own crystal, and are bonded to the other: 1 F of GaF₃ (from Ga to Fe).", "The calculated cell of GaF₃ differs in shape from its measured one by over 5%, so the fit and the strains may not be the real crystal's."]}, "run_times": ["structure search with the learned potential PET-MAD and D3 (92 atoms): 229 s on 16 vCPUs (Intel Xeon).", "r²SCAN+rVV10 potentials and edges of a bulk crystal in our DFT code (8 atoms): 7 s on 16 vCPUs (AMD EPYC).", "HSE06 band edges of a bulk crystal in our DFT code (8 atoms): 15 s on 16 vCPUs (Intel Xeon).", "r²SCAN+rVV10 relaxation of a slab in our DFT code, 4 runs (36 to 92 atoms): 30 to 972 s each on 16 vCPUs (AMD EPYC).", "r²SCAN+rVV10 single point of a slab in our DFT code (92 atoms): 698 s on 60 vCPUs (Intel Xeon).", "r²SCAN+rVV10 single point of a slab in our DFT code, 2 runs (36 to 56 atoms): 101 to 195 s each on 16 vCPUs (Intel Xeon)."]}